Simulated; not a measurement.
{"formula": "SrCmAtO6", "space_group": "P-31c", "property": "band gap", "method": {"name": "HSE06, without phonons or spin–orbit coupling", "program": "dft", "known_error": "We have no test on such magnets, and in our tests on four magnetic dioxides of actinides HSE06 missed the measured gap by 0.3 eV on average."}, "notes": ["Whether the gap is direct is judged in the zone of the magnetic cell, which is twice as large as the crystal's primitive cell and folds its bands.", "HSE06 with spin–orbit coupling isn't set up here for magnets.", "Spin–orbit coupling, which is left out, may change this gap.", "The remaining notes are on the crystal's structure and ground state.", "Nearly all the compounds of At and Cm from which the hull is built are copies of like elements' compounds, so a missing competing phase is likelier than usual.", "Spin–orbit coupling, left out unless a result names it, is strong in At. In our r²SCAN tests it raised four astatides' formation energies by 0.2 eV per At atom, lowered KAtF₄'s by as much, and narrowed the astatides' gaps by up to 0.9 eV.", "A partly filled 5f shell has several states in r²SCAN, and a calculation can end in one that is up to 0.1 eV per atom above the lowest, with another gap and another ranking of the magnetic orders.", "The ground state's moments on curium are the spins alone, without the orbital moments that spin–orbit coupling brings. The real moments on curium, and their order, may be quite different, or they may vanish.", "r²SCAN puts the filled 5f levels of curium too high and the empty ones too low, so the real gap may be much wider than r²SCAN's, as it was by 1.5 to 2 eV in our tests of three dioxides.", "The ground state's band edges weren't searched for again with spin–orbit coupling, so its gap with that may be too wide. The ground state's two gaps alone don't show whether spin–orbit coupling has inverted the bands.", "r²SCAN can choose the wrong magnetic order, or give one to a crystal that really has none."], "structure": {"cell": {"a": 5.866, "c": 10}, "sites": [["Sr", "2b", 0, 0, 0], ["Cm", "2c", "1/3", "2/3", 0.25], ["At", "2d", "2/3", "1/3", 0.25], ["O", "12i", 0.0424, 0.3883, 0.6387]], "relaxed_in": "r²SCAN", "starting_structure": "a guess, made by putting other elements into another crystal's structure, with its cell estimated from like compounds, by learned potentials and a fit to DFT's volumes"}, "values": {"band_gap_eV": 1.89, "gap_type": "indirect", "least_direct_gap_eV": 2.01, "band_gap_with_spin_orbit_eV": null}, "ground_state": {"method": "r²SCAN", "program": "dft", "energy_above_hull_meV_per_atom": 115, "band_gap_eV": 0.63, "band_gap_with_spin_orbit_eV": 0.4, "magnetic_order": "antiferromagnetic"}, "run_times": {"this_property": ["HSE06 single point with band energies (36 atoms, 12 k-points, bands at 6 k-points, spin-polarised): 12 min on 32 vCPUs (Intel Xeon).", "PBEsol+U single point (36 atoms, 4 k-points, spin-polarised): 37 s on 4 vCPUs (Intel Xeon).", "HSE06 single point (36 atoms, 12 k-points, spin-polarised): 14 min on 16 vCPUs (Intel Xeon).", "Together these used 10 vCPU-hours."]}}